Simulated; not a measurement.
{"formula": "YCu", "space_group": "Cmcm", "property": "plasma frequency and Fermi velocity", "method": {"name": "r²SCAN", "program": "The DFT code and BoltzTraP2 26.3.1", "known_error": "In our tests on 28 metals, its plasma frequencies missed the measured ones by 13% in the median and were mostly too high, most of all in the magnets Fe and FeSn, at 1.7 and 2.6 times the measured."}, "notes": ["BoltzTraP2 interpolated the bands from 396 irreducible k-points. The sums over the Fermi surface are at 300 K, without spin–orbit coupling. The plasma frequency is Drude's, unscreened. All electrons are taken to have one mean free path λ, which isn't calculated. Correlations that make electrons heavier are left out."], "caution": "The crystal's structure or ground state is in some doubt; see the notes after the results.", "values": {"plasma_frequency_eV": 3.69, "rms_fermi_velocity_1e5_m_per_s": 3.61, "resistivity_times_mean_free_path_1e-16_ohm_m2": 14.3, "lowest_plasma_frequency_eV": 3.3, "highest_plasma_frequency_eV": 3.99, "resistivity_times_mean_free_path_along_best_axis_1e-16_ohm_m2": 11.9, "resistivity_times_mean_free_path_along_worst_axis_1e-16_ohm_m2": 18.7}, "structure": {"cell": {"a": 3.755, "b": 10.236, "c": 4.483}, "sites": [["Y", "4c", 0, 0.1392, 0.25], ["Cu", "4c", 0, 0.4299, 0.25]], "relaxed_in": "r²SCAN", "starting_structure": "a calculated one from the Alexandria database"}, "ground_state": {"method": "r²SCAN", "program": "dft", "energy_above_hull_meV_per_atom": 11, "magnetic_order": "none"}, "notes_on_the_results": {"notes": ["The plasma frequency is 3.99 eV along a, 3.73 along c and 3.30 along b, with a root mean square of 3.69. On their own k-mesh, these sums have 0.86 states per eV and atom at the Fermi level.", "The resistivity times λ is 11.9 × 10⁻¹⁶ Ω m² along a, 13.8 along c and 18.7 along b, with a harmonic mean of 14.3.", "The remaining notes are on the crystal's structure and ground state.", "The crystal lies 11 meV per atom above another structure of this formula, one from the Materials Project in space group Pnma."]}, "run_times": {"this_property": ["r²SCAN single point with band energies, 3 runs (4 atoms, 540 k-points): from 19 s (bands at 396 k-points) to 25 s (bands at 320 k-points) on 4 vCPUs (Intel Xeon), summing to 64 s.", "BoltzTraP2, band interpolation and Boltzmann transport, 2 runs (4 atoms, 4 bands): 5 s (150 irreducible k-points) and 7 s (396 irreducible k-points) on 4 vCPUs (Intel Xeon).", "Together these used 5.1 vCPU-minutes."]}}